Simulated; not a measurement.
{"formula": "NbVNi", "space_group": "Imma", "property": "magnetocrystalline anisotropy and orbital moments", "method": {"name": "r²SCAN with spin–orbit coupling, in the projected form, by second variation, summed by tetrahedra, without the spins' canting", "program": "dft", "known_error": "On 20 ferromagnetic metals in our tests, given their measured structures and orders, it had the measured easy direction for 16 and the anisotropy constant within a factor of two for 10, but another order can reverse its sign. r²SCAN has no unique form for spins that can tilt. On 60 random magnets with small cells, in the DFT code but with smearing, older PAW data and coarser k-meshes, the spin–orbit part in its multicollinear form, which we trust less, differed from the projected form's by a median of 21%, and had the other sign for 6."}, "notes": ["The anisotropy field is 2K/M, the magnetic hardness is √(K/μ₀M²), and the bound on the energy product is for a coercivity as large as that field.", "The anisotropy is for 0 K, and includes the dipolar energy. We haven't tested the orbital moments against measurements."], "caution": "The crystal's structure or ground state is in some doubt; see the notes after the results.", "structure": {"cell": {"a": 4.794, "b": 4.988, "c": 6.972}, "sites": [["Nb", "4e", 0, 0.25, 0.623], ["V", "4c", 0.25, 0.25, 0.25], ["Ni", "4a", 0, 0, 0]], "relaxed_in": "r²SCAN", "starting_structure": "a calculated one from the Alexandria database"}, "values": {"anisotropy_constant_MJ_per_m3": 0.14, "anisotropy_energy_meV_per_magnetic_atom": 0.018, "easy_axis": "b", "hard_axis": "c", "direction_is_clear_of_the_k_point_error": true, "anisotropy_field_T": 1.4, "magnetic_hardness_parameter": 1.72, "bound_on_the_energy_product_kJ_per_m3": 12, "spin_magnetisation_T": 0.24, "orbital_moments_μB": {"spins along b": {"Nb": 0.005, "V": -0.001, "Ni": 0.021}, "spins along a": {"Nb": 0.001, "V": -0.008, "Ni": 0.025}}}, "ground_state": {"method": "r²SCAN", "program": "dft", "energy_above_hull_meV_per_atom": 44, "magnetic_order": "ferromagnetic"}, "notes_on_the_results": {"notes": ["Spin–orbit coupling is added to the collinear state by second variation. In r²SCAN the spin moments within atomic spheres are Nb 0.08, V 0.35, Ni 0.39 μB. The magnetic atoms are taken to be those of V and Ni.", "The easiest direction is b. Spins along a cost 0.0181 meV per magnetic atom more, and along c, the hardest, 0.0247. The barrier between the first two is K = 0.139 MJ/m³, to within about 0.032 from the k-points and how they are summed.", "In meV per magnetic atom, the energy along a less that along b is made of +0.0131 from spin–orbit coupling in second variation with smearing, +0.0053 from removing the smearing and −0.0004 from the dipolar fields between the atoms (without a sample's shape). Half the change in each element's spin–orbit energy is Nb +0.0159, V −0.0086, Ni +0.0066. That splits what two elements cause together equally between them, and would add up to the first part if second order were exact.", "Orbital moments are means over a site's atoms, projected on orthogonalised (Löwdin) atomic orbitals, in second variation, and positive where parallel to the atom's spin.", "The dipolar part is summed over the spin density of the run without spin–orbit coupling. It leaves out each atom's field on itself, taking an atom to be all the points that lie nearest to it. With touching spheres as the atoms, it would be −0.0003 meV per magnetic atom, in place of −0.0004.", "In its projected form, r²SCAN sees the spin density only along the direction that is being tested, so a tilt of the spins away from that direction has no exchange field. Symmetry lets the spins cant when they lie along some of these directions. The projected form leaves out the energy of that canting, which can exceed the whole anisotropy, and reverse its sign.", "The finest k-mesh has 4,096 points. The directions' energies are summed on it by tetrahedra, which have no smearing but converge more slowly with the k-mesh. The density, the spin and orbital moments and the elements' shares have a Gaussian smearing of 0.1 eV. The PAW data and the cutoff, of 528 eV, are the defaults of the DFT code.", "The remaining notes are on the crystal's structure and ground state.", "The crystal lies 44 meV per atom above another structure of this formula, one from our own calculations in space group Ama2.", "DFT often gives a metal weak moments that the real one lacks, so this one's may not be real."]}, "run_times": {"this_property": ["r²SCAN single point (6 atoms, 8×8×8 k-mesh, spin-polarised): 54 s on 4 vCPUs (Intel Xeon).", "NumPy and SciPy, dipolar sum over the spin density: 8 s on 4 vCPUs (Intel Xeon).", "r²SCAN single point with force-theorem magnetic anisotropy, continued from the converged state (6 atoms, 8×8×8 k-mesh, 16×16×16 k-mesh for the non-self-consistent bands, spin-polarised): 7.1 min on 4 vCPUs (Intel Xeon).", "Together these used 32 vCPU-minutes."]}}